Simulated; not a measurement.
{"series": "Core levels after adsorption of the methylsilanes on bare monoclinic HfO₂(-111)", "what_changes": "the number of methyl groups", "about": "These values are gathered from the members' own records, and the series may have further members that aren't given here. A pair of members is compared in the methods that have both. The methods disagree on it if two put it in opposite orders, each by more than any stated margin, and it's otherwise too close to tell if one is within that margin. Signs are counted likewise. A percentage is null where the mean size is within the margin. Agreement between methods doesn't show that they're right.", "quantities": [{"quantity": "Si 2p3/2 binding energy from the clean face's vacuum level, in eV", "methods_and_checks": ["Plane-wave PAW DFT in VASP 6.6.1, as the difference of total energies with and without a core hole, corrected on a surface for the hole's periodic images. Each functional takes the same structure, which r²SCAN+rVV10 in our DFT code relaxed, mostly from a learned potential's proposal. Each element's binding energies are tied to one measured line, so the functionals' agreement on their size shows little, and it's their changes between members that test them. The runs have a frozen core, and on our test molecules r²SCAN's 2p shifts of Al, Si, P and S were on average 6 to 7% larger than all-electron PySCF's, by up to 0.6 eV, and some metals' were off by as large a share or more. A small shift whose initial- and final-state parts nearly cancel can be off by a larger one. A member with unlike atoms of an element gives the sort that its note names. Unless the quantity names an element, that atom can be of another element from one member to the next, as the one that binds comes first. Outside metals each face has its own zero, its vacuum level, so a change of binding energy between faces includes that of their potentials, and spectra wouldn't show it as it stands. Members can differ in their site and coverage, and their own records have the known errors."], "members": [{"member": "SiH4", "note": "2p3/2 of Si in SiH4, bonded to 4 H, and to O of the surface; its sort is unchecked against measurements", "r²SCAN": 105.77, "HSE06": 105.84, "PBEsol": 105.68}, {"member": "SiHMe3", "note": "2p3/2 of Si in SiHMe3, bonded to H and 3 C; its sort is unchecked against measurements", "r²SCAN": 106.03, "HSE06": 106.07, "PBEsol": 105.98}], "agreement": {"margin": 0.1, "all methods": {"on_each_member's_sign": {"agree": 2, "disagree": 0}, "on_each_pair's_order": {"agree": 1, "disagree": 0}}, "HSE06 against r²SCAN": {"on_each_member's_sign": {"agree": 2, "disagree": 0}, "on_each_pair's_order": {"agree": 1, "disagree": 0}, "mean_difference": 0.055, "mean_absolute_difference_as_percent_of_the_mean_size": 0.1, "mean_absolute_difference_in_changes_between_members_as_percent_of_their_mean_size": 11.5}, "PBEsol against r²SCAN": {"on_each_member's_sign": {"agree": 2, "disagree": 0}, "on_each_pair's_order": {"agree": 1, "disagree": 0}, "mean_difference": -0.07, "mean_absolute_difference_as_percent_of_the_mean_size": 0.1, "mean_absolute_difference_in_changes_between_members_as_percent_of_their_mean_size": 15.4}}}, {"quantity": "shift of the named atom's line from the free molecule's, in eV", "methods_and_checks": ["Plane-wave PAW DFT in VASP 6.6.1, as the difference of total energies with and without a core hole, corrected on a surface for the hole's periodic images. Each functional takes the same structure, which r²SCAN+rVV10 in our DFT code relaxed, mostly from a learned potential's proposal. Each element's binding energies are tied to one measured line, so the functionals' agreement on their size shows little, and it's their changes between members that test them. The runs have a frozen core, and on our test molecules r²SCAN's 2p shifts of Al, Si, P and S were on average 6 to 7% larger than all-electron PySCF's, by up to 0.6 eV, and some metals' were off by as large a share or more. A small shift whose initial- and final-state parts nearly cancel can be off by a larger one. A member with unlike atoms of an element gives the sort that its note names. Unless the quantity names an element, that atom can be of another element from one member to the next, as the one that binds comes first. Outside metals each face has its own zero, its vacuum level, so a change of binding energy between faces includes that of their potentials, and spectra wouldn't show it as it stands. Members can differ in their site and coverage, and their own records have the known errors."], "members": [{"member": "SiH4", "note": "2p3/2 of Si in SiH4, bonded to 4 H, and to O of the surface; counted from free SiH4's Si bonded to 4 H; its sort is unchecked against measurements", "r²SCAN": -1.33, "HSE06": -1.26, "PBEsol": -1.42}, {"member": "SiHMe3", "note": "2p3/2 of Si in SiHMe3, bonded to H and 3 C; counted from free SiHMe3's Si bonded to H and 3 C; its sort is unchecked against measurements", "r²SCAN": 0.06, "HSE06": 0.09, "PBEsol": -0.02}], "agreement": {"margin": 0.1, "all methods": {"on_each_member's_sign": {"agree": 1, "disagree": 0, "too_close_to_tell": 1}, "on_each_pair's_order": {"agree": 1, "disagree": 0}}, "HSE06 against r²SCAN": {"on_each_member's_sign": {"agree": 1, "disagree": 0, "too_close_to_tell": 1}, "on_each_pair's_order": {"agree": 1, "disagree": 0}, "mean_difference": 0.05, "mean_absolute_difference_as_percent_of_the_mean_size": 7.2, "mean_absolute_difference_in_changes_between_members_as_percent_of_their_mean_size": 2.9}, "PBEsol against r²SCAN": {"on_each_member's_sign": {"agree": 1, "disagree": 0, "too_close_to_tell": 1}, "on_each_pair's_order": {"agree": 1, "disagree": 0}, "mean_difference": -0.085, "mean_absolute_difference_as_percent_of_the_mean_size": 12.2, "mean_absolute_difference_in_changes_between_members_as_percent_of_their_mean_size": 0.7}}}, {"quantity": "shift from the substrate's own line, of a surface atom that the species has changed, in eV", "methods_and_checks": ["Plane-wave PAW DFT in VASP 6.6.1, as the difference of total energies with and without a core hole, corrected on a surface for the hole's periodic images. Each functional takes the same structure, which r²SCAN+rVV10 in our DFT code relaxed, mostly from a learned potential's proposal. Each element's binding energies are tied to one measured line, so the functionals' agreement on their size shows little, and it's their changes between members that test them. The runs have a frozen core, and on our test molecules r²SCAN's 2p shifts of Al, Si, P and S were on average 6 to 7% larger than all-electron PySCF's, by up to 0.6 eV, and some metals' were off by as large a share or more. A small shift whose initial- and final-state parts nearly cancel can be off by a larger one. A member with unlike atoms of an element gives the sort that its note names. Unless the quantity names an element, that atom can be of another element from one member to the next, as the one that binds comes first. Outside metals each face has its own zero, its vacuum level, so a change of binding energy between faces includes that of their potentials, and spectra wouldn't show it as it stands. Members can differ in their site and coverage, and their own records have the known errors."], "members": [{"member": "SiH4", "note": "1s of surface O bonded to 2 Hf, and to Si of the species; its sort is unchecked against measurements", "r²SCAN": -0.12, "HSE06": -0.14, "PBEsol": -0.13}, {"member": "SiHMe3", "note": "4f7/2 of surface Hf bonded to 6 O and H; its sort is unchecked against measurements", "r²SCAN": 0.05, "HSE06": 0.07, "PBEsol": 0.03}], "agreement": {"margin": 0.1, "all methods": {"on_each_member's_sign": {"agree": 1, "disagree": 0, "too_close_to_tell": 1}, "on_each_pair's_order": {"agree": 1, "disagree": 0}}, "HSE06 against r²SCAN": {"on_each_member's_sign": {"agree": 1, "disagree": 0, "too_close_to_tell": 1}, "on_each_pair's_order": {"agree": 1, "disagree": 0}, "mean_difference": 0.0, "mean_absolute_difference_as_percent_of_the_mean_size": null, "mean_absolute_difference_in_changes_between_members_as_percent_of_their_mean_size": 23.5}, "PBEsol against r²SCAN": {"on_each_member's_sign": {"agree": 1, "disagree": 0, "too_close_to_tell": 1}, "on_each_pair's_order": {"agree": 1, "disagree": 0}, "mean_difference": -0.015, "mean_absolute_difference_as_percent_of_the_mean_size": null, "mean_absolute_difference_in_changes_between_members_as_percent_of_their_mean_size": 5.9}}}]}